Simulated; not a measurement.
{"formula": "Cs4Co3F10", "space_group": "P-1", "property": "lattice thermal conductivity", "of": {"temperature_K": 300}, "method": {"name": "the phonons' Boltzmann equation with three-phonon, four-phonon and isotope scattering but none by spins, and wave-like tunnelling between branches, on forces from r²SCAN+U", "program": "The DFT code, phono3py 4.13 and FourPhonon 1.3, with our own scripts for the force constants", "known_error": "In our test of r²SCAN near 300 K on 7 crystals with such strongly damped phonons, it was typically a factor of 1.4 from the measured value, and mostly too low. None of those was a metal or a magnet, or held hydrogen."}, "notes": ["The conductivity is a mean over directions, for the perfect lattice as it is at 0 K, whether or not that survives to this temperature.", "The force constants were fitted to the forces in 142 randomly displaced supercells, with Born charges found by perturbation theory with PBEsol+U, on the crystal as relaxed in that, with a U of 3.32 eV on Co.", "The forces are those of the ferrimagnetic state that was calculated, at 0 K. Heat that the spins carry is left out, and so is their scattering of phonons. That scattering would lower the lattice's part, above all where the spins are disordered. In our test at 300 K, MnF₂, MnO and MnTe, and NiO and Fe₂O₃ with a U, came out at 0.7 to 1.4 times their measured conductivities, but Cr₂O₃ at 3.4 times.", "The strongest bonds set the cubic forces' share, which says little of a loosely held atom.", "The carriers' medians are weighted by the heat that each mode carries, and that of the free path needn't be the product of the other two. These medians follow whichever modes still carry the heat, so more scattering can raise them.", "Branches are counted from the lowest at each wavevector.", "The phonons' mesh has 147 wavevectors, and a listed mode's share of the heat is that of all its equivalent wavevectors together. The modes nearest Γ also stand for the longer waves that the mesh misses, so their shares, and those of the lowest frequencies, depend on the mesh. The four-phonon rates are sampled at random, so the lifetime and share of a mode that is scattered mostly that way can be far off.", "Tunnelling between branches is in the conductivity, and is left out of the shares of the heat and of the medians.", "An element's sites are numbered in the order in which the structure lists them.", "The heat capacity and the diffusivity too are the vibrations' alone.", "Wavevectors q are in the reciprocal axes of the conventional cell.", "The remaining notes are on the crystal's structure and ground state.", "The crystal's structure is within 0.1 Å of space group Cmce.", "In our tests on five chlorides and bromides, the gap in r²SCAN with a U was up to 1.5 eV too narrow. We have tested no fluoride, whose gap may be several eV too narrow.", "r²SCAN+U can choose the wrong magnetic order, or give one to a crystal that really has none.", "With a U, an order of the d orbitals can distort a crystal far more than it really does."], "caution": "Some of these results are doubtful; see the notes after them.", "values": {"conductivity_W_per_m_K": 0.75, "conductivity_by_axis_W_per_m_K": {"a": 0.86, "b": 0.62, "c": 0.81}, "principal_conductivities_W_per_m_K": [0.58, 0.81, 0.86], "isotopically_pure_conductivity_W_per_m_K": 0.75, "conductivity_in_100_nm_grains_W_per_m_K": 0.68, "conductivity_by_axis_within_one_100_nm_grain_W_per_m_K": {"a": 0.77, "b": 0.55, "c": 0.77}, "frequency_below_which_heat_is_carried_in_100_nm_grains_cm-1": {"50%": 32, "90%": 180}, "percent_of_heat_by_the_lowest_three_branches_in_100_nm_grains": 55, "lattice_thermal_diffusivity_mm2_per_s": 0.37, "isochoric_heat_capacity_MJ_per_m3_K": 2.05, "heat_carriers": {"median_free_path_nm": 9.5, "median_speed_km_per_s": 1.6, "median_lifetime_ps": 6.0, "percent_of_heat_capacity_that_carries_half_the_heat": 0.53}, "frequency_below_which_heat_is_carried_cm-1": {"50%": 29, "90%": 148}, "percent_of_heat_by_frequency_cm-1": {"0 to 25": 37, "25 to 50": 33, "50 to 75": 13, "75 to 100": 3, "100 to 125": 3, "125 to 150": 2, "150 to 175": 1, "175 to 200": 1, "200 to 225": 1, "225 to 250": 1, "over 250": 5}, "percent_of_heat_by_branch": {"1": 24, "2": 23, "3": 14, "4": 3, "5": 3, "6": 2, "7 to 102": 31}, "modes_that_carry_the_most_heat": [{"branch": 3, "at": "q = (1/7, 0, 0)", "equivalent_wavevectors": 2, "frequency_cm-1": 29, "speed_km_per_s": 3.4, "lifetime_ps": 13, "percent_of_heat": 5.7}, {"branch": 3, "at": "q = (1/7, −1/7, 0)", "equivalent_wavevectors": 2, "frequency_cm-1": 29, "speed_km_per_s": 3.4, "lifetime_ps": 7.9, "percent_of_heat": 3.4}, {"branch": 3, "at": "q = (0, 1/7, 0)", "equivalent_wavevectors": 2, "frequency_cm-1": 23, "speed_km_per_s": 3.4, "lifetime_ps": 10.0, "percent_of_heat": 3.4}, {"branch": 2, "at": "q = (0, 0, 1/3)", "equivalent_wavevectors": 2, "frequency_cm-1": 15, "speed_km_per_s": 1.9, "lifetime_ps": 21, "percent_of_heat": 3.4}, {"branch": 1, "at": "q = (0, 1/7, 0)", "equivalent_wavevectors": 2, "frequency_cm-1": 11, "speed_km_per_s": 1.6, "lifetime_ps": 41, "percent_of_heat": 3.3}, {"branch": 1, "at": "q = (1/7, −1/7, 0)", "equivalent_wavevectors": 2, "frequency_cm-1": 15, "speed_km_per_s": 1.8, "lifetime_ps": 20, "percent_of_heat": 2.7}, {"branch": 2, "at": "q = (1/7, 0, 0)", "equivalent_wavevectors": 2, "frequency_cm-1": 16, "speed_km_per_s": 1.8, "lifetime_ps": 20, "percent_of_heat": 2.6}, {"branch": 2, "at": "q = (1/7, −1/7, 0)", "equivalent_wavevectors": 2, "frequency_cm-1": 15, "speed_km_per_s": 1.8, "lifetime_ps": 20, "percent_of_heat": 2.4}], "heat_capacity_weighted_anharmonic_linewidth_percent_of_frequency": 7.0, "cubic_forces_at_classical_thermal_displacements_percent_of_harmonic": 28, "four_phonon_percent_of_heat_carrying_phonons_scattering": 19, "tunnelling_percent_of_conductivity": 42}, "structure": {"cell": {"a": 6.204, "b": 7.9, "c": 13.872, "alpha": 90.07, "beta": 90.06, "gamma": 113.01}, "sites": [["Cs", "2i", 0.0432, 0.0869, 0.3614], ["Cs", "2i", 0.2417, 0.4882, 0.1096], ["Cs", "2i", 0.2551, 0.5107, 0.6094], ["Cs", "2i", 0.4567, 0.9122, 0.8602], ["Co", "1a", 0, 0, 0], ["Co", "1f", 0.5, 0, 0.5], ["Co", "2i", 0.1226, 0.2406, 0.8459], ["Co", "2i", 0.3786, 0.7579, 0.3451], ["F", "2i", 0.0221, 0.0492, 0.1456], ["F", "2i", 0.115, 0.8001, 0.0377], ["F", "2i", 0.1334, 0.7702, 0.2507], ["F", "2i", 0.1848, 0.8019, 0.4625], ["F", "2i", 0.2449, 0.4902, 0.3549], ["F", "2i", 0.2525, 0.5092, 0.8542], ["F", "2i", 0.3148, 0.1982, 0.9622], ["F", "2i", 0.3622, 0.2311, 0.7479], ["F", "2i", 0.3838, 0.1988, 0.5373], ["F", "2i", 0.4759, 0.9515, 0.6459]], "relaxed_in": "r²SCAN+U (U = 2.3 eV on Co)", "starting_structure": "a measured one from the Crystallography Open Database"}, "ground_state": {"method": "r²SCAN+U", "program": "dft", "energy_above_hull_meV_per_atom": 0, "magnetic_order": "ferrimagnetic"}, "notes_on_the_results": {"notes": ["Those differ slightly, which adds to the error of any difference between the runs, and can by itself fail a check.", "The direction of the lowest principal value lies 2° from the normal to a and c.", "The conductivity would be 17% higher without four-phonon scattering, and unchanged in the relaxation-time approximation.", "Our own correction for the longest sound waves, which phono3py's mesh samples poorly, gives 11% of the conductivity.", "The grains' walls are taken to scatter every phonon. The conductivity in grains includes 0.31 W/(m K) of tunnelling, which was calculated again with the walls' scattering added to the modes' widths. The values by axis within one grain include tunnelling.", "Tunnelling isn't calculated again for the mean values without four-phonon scattering and with one isotope of each element, but is held at 0.31 W/(m K).", "By the fitted force constants, the lowest optical mode at Γ is 34 cm⁻¹, with 66% of its kinetic energy on Cs (17% on Cs4 and 17% on Cs2), 19% on F and 15% on Co; and the lowest mode of the waves that double the cell, at q = (0, 0, 1/2), is 20 cm⁻¹, with 60% of its kinetic energy on Cs (28% on Cs3 and 25% on Cs1), 21% on F and 18% on Co. Under 40 cm⁻¹ the fit can be off by tens of cm⁻¹, and can hide a weak instability. A mode can be low because its atoms are heavy, so these shares needn't show which atom is held most loosely.", "At 300 K its phonons are strongly damped. Heat then also shifts their frequencies, which is left out, and can change the value by a third or more.", "A separate calculation of its harmonic spectrum, by frozen waves, found no imaginary mode at its own wavevectors.", "The remaining notes are on the crystal's structure and ground state.", "The crystal's relaxation began in space group Cmce with 34 atoms in the primitive cell, and didn't keep that symmetry.", "Its opposed Co moments are equal, as in an antiferromagnet, and it counts as ferrimagnetic only because no symmetry relates their sites."]}, "run_times": {"this_property": ["Drawing of randomly displaced supercells: 10 s on 4 vCPUs (AMD EPYC).", "r²SCAN+U single point, 126 runs (spin-polarised): from 51 s (102 atoms, 2 k-points) to 12 min (170 atoms, 2 k-points) on 16 vCPUs, summing to 9.3 h.", "r²SCAN+U single point, 3 runs (170 atoms, spin-polarised): from 2.6 min (1 k-point) to 11 min (4 k-points) on 32 vCPUs (AMD EPYC), summing to 17 min.", "r²SCAN+U single point, 13 runs (spin-polarised): from 16 min (170 atoms, 1 k-point) to 97 min (170 atoms, 2 k-points) on 32 vCPUs, summing to 11 h.", "r²SCAN+U single point, 4 runs (1 k-point, spin-polarised): from 18 min (170 atoms) to 19 min (136 atoms) on 16 vCPUs (AMD EPYC), summing to 74 min.", "r²SCAN+U single point, with its SCF unconverged, 9 runs (2 k-points, spin-polarised): from 19 min (136 atoms) to 75 min (170 atoms) on 16 vCPUs (AMD EPYC), summing to 6.4 h.", "PBEsol+U single point, 2 runs (34 atoms, 18 k-points, spin-polarised): 19 to 32 s each on 16 vCPUs.", "PBEsol+U search for the lowest filling of the orbitals (34 atoms, 6 k-points, spin-polarised, light settings): 16 min on 4 vCPUs (AMD EPYC).", "PBEsol+U relaxation, 2 runs (34 atoms, spin-polarised): 48 s (18 k-points, 7 steps) and 73 s (72 k-points, 2 steps) on 16 vCPUs (AMD EPYC).", "PBEsol+U single point with band energies, 2 runs (34 atoms, 72 k-points, spin-polarised): 71 s (bands at 28 k-points) and 1.7 min (bands at 81 k-points) on 16 vCPUs (AMD EPYC).", "PBEsol+U DFPT permittivity and Born charges with their ground state (34 atoms, 24 k-points, 96-point k-mesh for the field's response in a reduced basis, spin-polarised): 10 min on 32 vCPUs (AMD EPYC).", "phono3py and FourPhonon, phonon Boltzmann transport with three-phonon scattering and randomly sampled four-phonon processes, after a fit of force constants to given forces (34 atoms, 147 three-phonon q-points): 33 min on 32 vCPUs (Intel Xeon).", "Together these used 649 vCPU-hours."]}}